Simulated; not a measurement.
{"formula": "FeOCl", "space_group": "Pmmn", "property": "the thermal expansion, the Grüneisen parameter, and the volume and bulk modulus when warm", "method": {"name": "quasi-harmonic phonons, starting from the crystal as relaxed in r²SCAN+U+rVV10 (U = 2.5 eV on Fe)", "program": "The DFT code; the learned potential PET-OMat", "settings": {"functional": "r2SCAN+U", "axes": false}, "run_in": "r²SCAN+U+rVV10", "in_general": "Phonons at a few wavevectors are calculated with the crystal pulled and pushed, after relaxing it in the chosen functional. Grüneisen's relation gives the expansion, at the volume of 0 K. Further anharmonicity and magnetic disorder are left out. For 50 simple crystals at 300 K, PBEsol and r²SCAN were typically 5–10% off measurement, and one time in ten a quarter off (Adachi, 2009; Corruccini and Gniewek, 1961; others). The DFT code gives the forces and stresses. Our own scripts take the compliance and the phonons by finite differences, and sum over the modes. Learned potentials, on structures that they relaxed, usually guide the choice of wavevectors and swelling.", "caveats": ["Here the full approximation takes each frequency as a straight line in the strain. In our test on seven cubic crystals, a fifth to a third of its rise over the first-order value came from that simplification."]}, "caution": "Some of these results are doubtful; see the notes after them.", "structure": {"origin_choice": 2, "cell": {"a": 3.297, "b": 3.779, "c": 7.9}, "sites": [["Fe", "2a", 0.25, 0.25, 0.1155], ["O", "2b", 0.25, 0.75, 0.048], ["Cl", "2b", 0.25, 0.75, 0.668]], "relaxed_in": "r²SCAN+U+rVV10 (U = 2.5 eV on Fe)", "starting_structure": "a measured one from the Crystallography Open Database"}, "values": {"mean_linear_thermal_expansion_at_300_K_by_r²SCAN+U_in_10⁻⁶/K": null, "mean_linear_thermal_expansion_from_300_to_1000_K_by_r²SCAN+U_in_10⁻⁶/K": null, "mean_Grüneisen_parameter_at_300_K_by_r²SCAN+U": null, "thermal_pressure_coefficient_at_300_K_by_r²SCAN+U_in_MPa/K": null, "Reuss_bulk_modulus_at_300_K_by_r²SCAN+U_in_GPa": null, "heat_capacity_at_constant_pressure_at_300_K_by_r²SCAN+U_in_J/(K·mol_of_atoms)": null, "volume_at_300_K_with_vibrations_by_r²SCAN+U_in_Å³_per_atom": null, "mean_linear_thermal_expansion_at_300_K_in_the_full_quasi-harmonic_approximation_by_r²SCAN+U_in_10⁻⁶/K": null, "share_of_the_positive_part_of_the_expansion_at_300_K_that_modes_with_a_negative_Grüneisen_parameter_cancel_by_r²SCAN+U_in_%": null}, "notes_on_the_results": {"notes": ["Thermal expansion, quasi-harmonic to first order, in the DFT code with r²SCAN+U+rVV10. The expansion isn't settled, since no other superlattice bears this one out. The numbers that follow may be far off, and aren't counted as results. The phonons are frozen waves at the 16 distinct wavevectors of a superlattice 13.2 Å across, in supercells of up to 48 atoms, with the crystal pulled and pushed by up to 0.8%. The modes that bend and part the layers lie in a small part of the zone, so our own scripts interpolate the force constants to a dense mesh, leaving out the long-range field of any polar mode. A superlattice 10.0 Å across was passed over, since its interpolated modes dip too low.", "At 300 K the mean linear coefficient is 14.0 × 10⁻⁶/K. The mean coefficient is 8.9 at 100 K, 12.5 at 200 K, 14.6 at 400 K, 15.0 at 500 K, 15.3 at 700 K and 15.5 at 1000 K, and averages 15.1 from 300 to 1000 K. By 1300 K its mean length has changed by over 1.7%, beyond which this first-order theory isn't trusted. At face value, and if the crystal stays solid, it gives 15.5 at 1300 K. The modes and the stiffness are kept as at 0 K, so a real crystal's coefficient usually rises further when hot.", "At 300 K the coefficient is the mean Grüneisen parameter, 0.54, times the heat capacity, 2.10 J/(K cm³), over three times the bulk modulus, 27.3 GPa by Reuss's bound, all at the volume that zero-point motion gives at 0 K. The first two multiply to the thermal pressure coefficient, by which the pressure rises at fixed volume: 1.14 MPa/K. The full quasi-harmonic approximation, which lets the crystal soften as it swells, gives 17.7 × 10⁻⁶/K, which differs by over 15%, and so isn't counted as a result. In our test on alkali halides it was, in PBEsol, 30 to 60% above measurement, and in r²SCAN 10 to 25%, while the first-order value was within 10% in both. Here the full approximation takes each frequency as a straight line in the strain. In our test on seven cubic crystals, a fifth to a third of its rise over the first-order value came from that simplification.", "The lowest third of the modes, at 121 cm⁻¹ on average and with 52% of their kinetic energy on Cl, have a Grüneisen parameter of 0.79, and add 7.9 × 10⁻⁶/K to the mean coefficient. For the middle third (268 cm⁻¹, 42% on Cl) those are 0.50 and 4.5, and for the highest (465 cm⁻¹, 78% on O) 0.24 and 1.6. Each parameter may be off by 0.4 or more. Modes with a negative Grüneisen parameter cancel under 1% of what the rest adds.", "Zero-point motion changes the static crystal's volume by +0.68%, and warming to 300 K by a further +0.87%, which makes 16.66 Å³ per atom. The bulk modulus, 30.5 GPa in the static crystal, changes far more steeply with that than a crystal's usually does. So the 23.1 GPa that it comes to when warm isn't counted as a result, and the coefficients, which are divided by it, are less sure. The heat capacity at 300 K is 20.9 J/(K·mol of atoms) at constant volume, and 21.0 at constant pressure.", "The calculated modes' frequencies follow, in cm⁻¹ at the volume of 0 K, with each one's Grüneisen parameter under an even pressure in brackets. At Γ: 96 (2.29), 107 (−0.30), 126 (1.14), 186 (0.83), 200 (0.95), 207 (0.92), 223 (0.20), 266 (0.05), 320 (0.17), 350 (0.27), 379 (0.28), 430 (0.11), 475 (0.40), 487 (0.19), 658 (0.40). At q = (0, 0, 1/2): 26 (9.33), 28 (9.20), 40 (9.63), 85 (−0.23), 113 (1.00), 120 (0.28), 192 (0.17), 192 (1.37), 203 (0.59), 223 (0.20), 266 (0.06), 340 (0.56), 349 (0.24), 378 (0.20), 430 (0.11), 477 (0.68), 526 (0.13), 658 (0.40). At q = (0, 1/4, 0): 53 (3.15), 74 (0.28), 95 (0.63), 112 (0.85), 122 (1.02), 144 (0.31), 190 (0.87), 204 (0.92), 230 (0.74), 271 (0.34), 301 (0.09), 330 (0.29), 358 (0.19), 361 (0.36), 414 (0.11), 428 (0.01), 645 (0.39), 660 (0.36). At q = (0, 1/4, 1/2): 49 (0.86), 79 (1.24), 97 (1.10), 113 (1.01), 117 (0.41), 143 (0.45), 194 (1.21), 202 (0.68), 225 (0.46), 274 (0.42), 301 (0.09), 340 (0.52), 349 (0.27), 360 (0.14), 414 (0.11), 440 (0.10), 623 (0.31), 664 (0.37). At q = (0, 1/2, 0): 102 (1.76), 103 (1.74), 106 (0.68), 110 (0.67), 135 (−0.05), 135 (−0.04), 196 (0.91), 198 (0.91), 283 (0.57), 288 (0.54), 351 (0.42), 354 (0.40), 362 (0.10), 372 (0.12), 375 (0.08), 380 (0.08), 643 (0.35), 644 (0.35). At q = (0, 1/2, 1/2): 93 (−0.33), 94 (−0.29), 106 (0.68), 109 (0.65), 141 (1.01), 141 (1.02), 196 (0.91), 198 (0.92), 283 (0.59), 289 (0.56), 351 (0.40), 354 (0.39), 362 (0.10), 372 (0.12), 375 (0.08), 380 (0.08), 643 (0.35), 644 (0.35). At q = (1/4, 0, 1/4): 71 (1.08), 76 (0.40), 84 (2.31), 122 (−0.02), 133 (0.28), 191 (0.32), 196 (0.43), 212 (0.19), 242 (0.68), 245 (0.57), 303 (0.40), 323 (0.48), 378 (0.19), 429 (0.07), 444 (0.03), 453 (0.10), 509 (0.62), 636 (0.43). At q = (1/4, 1/4, 1/4): 83 (0.62), 91 (1.33), 107 (0.64), 132 (0.31), 158 (0.29), 179 (0.43), 219 (0.61), 233 (0.75), 277 (0.42), 288 (0.28), 307 (0.37), 316 (0.50), 333 (0.30), 370 (0.17), 374 (0.17), 429 (0.11), 617 (0.36), 648 (0.37). At q = (1/4, 1/4, 1/4): 83 (0.61), 90 (1.26), 107 (0.71), 132 (0.32), 159 (0.31), 179 (0.41), 218 (0.59), 233 (0.75), 277 (0.42), 288 (0.28), 309 (0.36), 316 (0.52), 332 (0.29), 370 (0.18), 374 (0.16), 429 (0.11), 617 (0.36), 648 (0.37). At q = (1/4, 1/2, 1/4): 105 (0.70), 105 (0.69), 138 (0.32), 139 (0.32), 167 (0.44), 169 (0.42), 233 (0.77), 234 (0.76), 298 (0.50), 300 (0.50), 324 (0.19), 325 (0.28), 344 (0.34), 346 (0.39), 378 (0.12), 383 (0.14), 642 (0.33), 644 (0.34). At q = (1/2, 0, 0): 2 × 73 (1.78), 2 × 138 (0.02), 2 × 178 (0.12), 2 × 212 (0.69), 2 × 269 (0.54), 2 × 302 (0.37), 2 × 393 (0.18), 2 × 447 (0.06), 2 × 577 (0.50). At q = (1/2, 0, 1/2): 2 × 73 (1.79), 2 × 138 (0.13), 2 × 178 (0.12), 2 × 209 (0.36), 2 × 271 (0.65), 2 × 303 (0.46), 2 × 393 (0.16), 2 × 448 (0.07), 2 × 577 (0.50). At q = (1/2, 1/4, 0): 2 × 91 (1.18), 2 × 154 (0.06), 2 × 177 (0.38), 2 × 239 (0.60), 2 × 271 (0.54), 2 × 315 (0.35), 2 × 354 (0.27), 2 × 402 (0.17), 2 × 626 (0.37). At q = (1/2, 1/4, 1/2): 2 × 91 (1.05), 2 × 154 (0.16), 2 × 177 (0.32), 2 × 237 (0.41), 2 × 275 (0.75), 2 × 314 (0.35), 2 × 353 (0.23), 2 × 402 (0.17), 2 × 626 (0.37). At q = (1/2, 1/2, 0): 2 × 104 (0.85), 2 × 160 (0.16), 2 × 185 (0.46), 2 × 258 (0.56), 2 × 272 (0.63), 2 × 313 (0.36), 2 × 359 (0.31), 2 × 373 (0.18), 2 × 643 (0.32). At q = (1/2, 1/2, 1/2): 2 × 104 (0.77), 2 × 160 (0.15), 2 × 185 (0.47), 2 × 260 (0.61), 2 × 272 (0.64), 2 × 313 (0.35), 2 × 358 (0.28), 2 × 372 (0.17), 2 × 643 (0.32). Here q is in the reciprocal axes of the conventional cell.", "In DFT the crystal is stable at the wavevectors that were calculated, at the volume that it has at rest, and hasn't been tested elsewhere. It is stable throughout the zone in the learned potential PET-OMat, on a structure that the potential relaxed and DFT didn't. Left out are defects, melting and other changes of phase, and any anharmonicity beyond the modes' shift with strain. The spins keep their order at 0 K, so what its loss does to the volume, which makes Invar and other magnets shrink, is left out too. In our test in r²SCAN+rVV10 on four simple layered crystals, none of them a halide, the mean coefficient was up to 15% off the measured one, and an axis's up to a third."], "on_the_method": {"caveats": ["The full quasi-harmonic approximation, which lets the crystal soften as it swells and here, as a simplification, takes each frequency as a straight line in the strain, gives 17.7 × 10⁻⁶/K, which differs by over 15%, and so isn't counted as a result. In our test on alkali halides it was, in PBEsol, 30 to 60% above measurement, and in r²SCAN 10 to 25%, while the first-order value was within 10% in both.", "In DFT the crystal is stable at the wavevectors that were calculated, at the volume that it has at rest, and hasn't been tested elsewhere. It is stable throughout the zone in the learned potential PET-OMat, on a structure that the potential relaxed and DFT didn't. Left out are defects, melting and other changes of phase, and any anharmonicity beyond the modes' shift with strain. The spins keep their order at 0 K, so what its loss does to the volume, which makes Invar and other magnets shrink, is left out too. In our test in r²SCAN+rVV10 on four simple layered crystals, none of them a halide, the mean coefficient was up to 15% off the measured one, and an axis's up to a third."]}}, "run_times": {"this_calculation": ["The learned potential PET-OMat, relaxation, and quasi-harmonic phonons in supercells (6-atom unit cell): 70 s on 4 vCPUs (AMD EPYC).", "r²SCAN+U+rVV10 single point, 286 runs (spin-polarised): from 16 s (12 atoms, 108 k-points) to 8.8 min (48 atoms, 3×3×3 k-mesh) on 16 vCPUs, summing to 15 h.", "Together these used 247 vCPU-hours."]}}